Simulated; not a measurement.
{"material": "amorphous SiO₂/largely crystalline HfO₂ with an oxide layer of Be", "family": "dipole layers between amorphous silica and largely crystalline hafnia", "design": {"dopant": "Be", "codopant": null, "share": 50}, "added_cations_1e14_per_cm2": {"Be": 7.26}, "method": "Learned potentials made this structure. NEP89 quenched the two films, and PET-MAD relaxed them, and then, with every mass set to 25 u, melted the middle of the stack at 5000 K, held it at 3200 K for 4.5 ps, cooled it to 1400 K in 9 ps and then to 100 K, and relaxed it. r²SCAN at 500 eV (PAW, Γ point, dipole correction) then relaxed it for up to 12 steps, towards 0.12 eV/Å. Atoms tagged 0 stayed where the potentials put them, and those tagged 2 moved as one body. The undoped stacks' and crystalline oxides' values were calculated beforehand in the DFT code, with the same PAW files. A threshold shift is the vacuum step of a blank, which is the same stack with a layer of HfO₂, less this stack's.", "check_against_measurements": "This method missed its check: for six elements, differences between mean shifts were 0.32 V off, where 0.25 was allowed and predicting no change gives 0.44. That supports a large change's direction, and not its size. The other quantities are unchecked. No measured shift was compared for Be.", "limits": "There is no silicon channel, gate metal or fixed charge, and the layer was put at the interface by hand. The potentials have no explicit long-range electrostatics. PET-MAD's energies favour large dipoles more than r²SCAN's do, so it probably exaggerates differences between layers. The slab's free faces can set its gap. The melt's height is fixed by an assumed volume for each oxide, which the added thickness mostly repeats.", "note": "This is one small glass. Its step scatters from glass to glass by 0.6 to 1.2 V, depending on the layer, so only the mean of many is a prediction. A state's shares are as the DFT code divides it among the atoms, and another division would give other shares.", "zero_of_the_shifts": "The blank only adds HfO₂ to HfO₂, which should shift nothing, yet its vacuum step lies 0.26 ± 0.05 V from that of the stack with no layer, for an unknown cause. So the zero of these shifts is unsure by about that much, and those from the blank were mostly more negative than the measured ones.", "threshold_shift_of_all_cells_V": {"mean": 0.151, "standard_error": 0.078, "cells": 127, "mean_from_the_stack_with_no_layer": 0.411}, "r2SCAN": {"vacuum_step_hafnia_less_silica_eV": -0.976, "slab_gap_eV": 4.052, "highest_filled_state_shares": {"O": 0.96, "Si": 0.0, "Hf": 0.04, "Be": 0.0}, "lowest_empty_state_shares": {"O": 0.4, "Si": 0.0, "Hf": 0.59, "Be": 0.0}, "threshold_shift_V": -0.126, "largest_force_left_eV_per_angstrom": 0.416, "dopants": {"Be": {"effective_coordination_number": 3.35, "oxygen_bond_angstrom": 1.59, "share_of_its_oxygens_on_Si": 0.41, "share_of_its_oxygens_on_Hf": 0.82}}, "Si_O_Si_bridges": 39, "oxygens_on_one_Si": 18, "O_O_bonds": 0}, "structure_from_the_learned_potentials": {"cell_angstrom": [10.5, 10.5, 28.0], "elements": "O Si O Si O O Si Si O Si O Si O O O O Si O O O O Si Si O O O Si O O O O O Si O O O O Si O O O O Si O O Si Si Si O O O Si O O Si O O O O O O Si Si O O O O O Si Si Si Si O O O O O Hf O Hf O Hf O O O O Hf O O O Hf O O O Hf Hf O O O O O Hf O O O Hf O O O O O Hf Hf Hf Hf Hf Hf O O Hf O O O O Hf Hf O Hf O O Hf O Hf O O O O Hf Hf Hf O O O O Be O O Be Be O O O Be Be O Be O Be O Be", "tags": "1100011110000011101010000110011010101000100101000000110010011111111111001212111211112212122112111112212212221221121221222122121222221111221212111111111111111111", "positions_angstrom": [[2.352, 10.435, 13.497], [6.701, 3.818, 10.9], [5.775, 4.204, 5.754], [0.482, 7.724, 6.397], [7.397, 4.171, 7.764], [9.725, 3.603, 10.928], [5.407, 0.091, 10.85], [6.833, 9.586, 13.443], [7.206, 3.546, 12.418], [7.151, 4.893, 6.317], [1.87, 5.605, 8.632], [2.647, 4.184, 8.643], [4.549, 8.046, 6.655], [10.038, 4.964, 7.629], [7.066, 2.625, 9.869], [7.261, 5.214, 10.315], [6.472, 6.587, 10.02], [0.224, 9.252, 5.853], [7.671, 7.689, 9.905], [6.677, 8.81, 7.768], [5.114, 4.058, 10.909], [1.114, 0.074, 6.305], [10.056, 5.0, 5.997], [2.691, 8.866, 8.558], [0.391, 0.531, 7.674], [1.117, 4.89, 12.178], [3.914, 2.995, 11.151], [0.072, 7.45, 7.973], [1.223, 1.496, 5.524], [10.286, 6.033, 10.165], [1.034, 2.029, 12.053], [8.544, 4.627, 5.493], [2.901, 8.707, 10.186], [0.797, 4.043, 5.517], [3.262, 3.389, 12.555], [3.434, 2.932, 5.808], [6.653, 10.265, 9.829], [5.918, 7.465, 7.286], [4.088, 4.281, 7.907], [10.306, 6.548, 5.515], [5.646, 8.465, 13.701], [8.363, 1.619, 7.859], [0.286, 5.98, 8.653], [0.026, 9.738, 13.33], [2.669, 10.062, 6.359], [5.698, 6.966, 13.016], [9.507, 0.617, 8.481], [7.537, 9.067, 9.114], [5.611, 6.534, 8.578], [2.092, 7.518, 6.345], [8.942, 9.605, 8.586], [4.738, 3.371, 6.711], [9.207, 1.573, 12.572], [9.894, 1.16, 9.979], [7.131, 2.637, 8.248], [1.788, 3.089, 7.77], [9.064, 5.726, 12.44], [5.706, 2.26, 7.481], [6.842, 6.506, 6.349], [8.156, 8.653, 13.213], [4.294, 9.446, 10.576], [10.091, 2.061, 11.286], [2.343, 6.84, 16.317], [5.693, 7.04, 11.367], [2.783, 3.465, 10.068], [2.933, 7.171, 10.752], [4.572, 1.511, 10.856], [1.698, 9.421, 11.069], [1.453, 9.313, 12.684], [10.141, 5.079, 11.456], [1.808, 2.898, 6.133], [3.081, 8.616, 6.993], [6.933, 0.075, 17.314], [1.976, 8.956, 22.503], [2.073, 5.706, 15.183], [5.476, 8.954, 22.499], [6.192, 0.021, 12.264], [0.091, 8.21, 18.696], [9.494, 9.858, 18.648], [3.727, 2.556, 22.065], [1.792, 4.997, 18.975], [3.603, 4.329, 18.283], [8.398, 4.101, 14.484], [1.812, 7.815, 13.177], [3.729, 4.026, 20.674], [7.228, 4.025, 20.683], [3.947, 8.083, 18.769], [1.985, 6.513, 22.448], [6.057, 7.752, 17.937], [0.226, 4.029, 20.687], [7.226, 2.552, 22.07], [8.916, 7.309, 17.875], [5.459, 5.159, 18.886], [8.976, 6.512, 22.454], [5.452, 1.428, 16.606], [0.538, 1.282, 14.069], [9.42, 1.594, 15.173], [1.199, 3.224, 14.274], [0.842, 7.17, 16.997], [1.98, 3.705, 22.495], [7.23, 1.3, 20.484], [2.658, 6.229, 12.458], [3.734, 6.554, 20.489], [0.219, 1.303, 20.489], [7.286, 0.221, 14.495], [5.479, 5.143, 20.971], [0.224, 9.274, 20.689], [7.229, 6.552, 20.492], [9.511, 7.182, 14.547], [3.725, 9.274, 20.682], [8.974, 3.703, 22.503], [7.206, 6.14, 18.359], [0.144, 3.653, 18.325], [3.728, 7.805, 22.076], [7.86, 2.121, 13.982], [0.226, 7.808, 22.083], [8.976, 5.144, 20.979], [9.589, 9.46, 15.816], [5.478, 1.26, 22.435], [7.226, 7.804, 22.079], [3.725, 1.299, 20.483], [1.564, 0.895, 15.826], [7.228, 9.272, 20.685], [5.478, 6.51, 22.449], [3.156, 10.186, 15.37], [0.225, 2.556, 22.073], [7.648, 5.371, 16.565], [5.477, 10.388, 20.966], [0.228, 6.555, 20.497], [8.974, 8.956, 22.507], [1.975, 10.392, 20.972], [5.474, 3.702, 22.496], [8.928, 0.405, 16.911], [9.7, 2.049, 17.84], [3.047, 8.279, 16.0], [9.021, 4.929, 18.891], [1.974, 1.264, 22.44], [8.975, 10.392, 20.973], [9.544, 6.249, 16.239], [1.979, 5.145, 20.973], [2.069, 8.745, 18.81], [8.972, 1.261, 22.446], [4.621, 3.142, 17.144], [5.129, 9.718, 18.901], [7.887, 4.862, 13.211], [3.58, 0.61, 17.181], [0.119, 4.536, 16.454], [1.194, 4.386, 15.277], [2.328, 1.543, 17.083], [4.773, 0.683, 14.946], [2.051, 2.841, 17.831], [6.913, 2.643, 15.82], [1.726, 3.36, 12.754], [7.555, 4.058, 15.76], [4.358, 6.187, 13.408], [9.508, 8.867, 14.354], [3.423, 6.312, 17.476], [8.467, 7.043, 13.336], [7.037, 6.219, 13.532], [6.316, 9.313, 18.029]]}, "structure_after_r2SCAN": {"cell_angstrom": [10.5, 10.5, 28.0], "elements": "O Si O Si O O Si Si O Si O Si O O O O Si O O O O Si Si O O O Si O O O O O Si O O O O Si O O O O Si O O Si Si Si O O O Si O O Si O O O O O O Si Si O O O O O Si Si Si Si O O O O O Hf O Hf O Hf O O O O Hf O O O Hf O O O Hf Hf O O O O O Hf O O O Hf O O O O O Hf Hf Hf Hf Hf Hf O O Hf O O O O Hf Hf O Hf O O Hf O Hf O O O O Hf Hf Hf O O O O Be O O Be Be O O O Be Be O Be O Be O Be", "tags": "1100011110000011101010000110011010101000100101000000110010011111111111001212111211112212122112111112212212221221121221222122121222221111221212111111111111111111", "positions_angstrom": [[2.209, 10.553, 13.26], [6.669, 3.812, 10.854], [5.775, 4.204, 5.754], [0.482, 7.724, 6.397], [7.397, 4.171, 7.764], [9.663, 3.613, 10.842], [5.361, 0.055, 10.88], [6.795, 9.476, 13.419], [7.176, 3.5, 12.36], [7.151, 4.893, 6.317], [1.87, 5.605, 8.632], [2.647, 4.184, 8.643], [4.549, 8.046, 6.655], [10.038, 4.964, 7.629], [7.051, 2.603, 9.858], [7.257, 5.204, 10.301], [6.475, 6.581, 10.004], [0.224, 9.252, 5.853], [7.674, 7.679, 9.892], [6.677, 8.81, 7.768], [5.088, 4.05, 10.871], [1.114, 0.074, 6.305], [10.056, 5.0, 5.997], [2.691, 8.866, 8.558], [0.391, 0.531, 7.674], [1.095, 4.86, 12.108], [3.901, 2.978, 11.137], [0.072, 7.45, 7.973], [1.223, 1.496, 5.524], [10.257, 6.053, 10.156], [1.003, 2.052, 11.918], [8.544, 4.627, 5.493], [2.842, 8.64, 10.199], [0.797, 4.043, 5.517], [3.248, 3.348, 12.544], [3.434, 2.932, 5.808], [6.601, 10.211, 9.858], [5.918, 7.465, 7.286], [4.088, 4.281, 7.907], [10.306, 6.548, 5.515], [5.589, 8.375, 13.656], [8.363, 1.619, 7.859], [0.286, 5.98, 8.653], [-0.04, 9.561, 13.415], [2.669, 10.062, 6.359], [5.664, 6.882, 12.963], [9.507, 0.617, 8.481], [7.537, 9.067, 9.114], [5.611, 6.534, 8.578], [2.092, 7.518, 6.345], [8.942, 9.605, 8.586], [4.738, 3.371, 6.711], [9.172, 1.527, 12.459], [9.895, 1.136, 9.952], [7.131, 2.637, 8.248], [1.788, 3.089, 7.77], [9.059, 5.655, 12.45], [5.706, 2.26, 7.481], [6.842, 6.506, 6.349], [8.092, 8.553, 13.126], [4.196, 9.443, 10.659], [10.054, 2.085, 11.207], [2.05, 6.672, 16.119], [5.664, 7.022, 11.33], [2.774, 3.437, 10.052], [2.874, 7.131, 10.85], [4.581, 1.5, 10.866], [1.535, 9.288, 11.004], [1.366, 9.293, 12.627], [10.116, 5.061, 11.413], [1.808, 2.898, 6.133], [3.081, 8.616, 6.993], [6.478, -0.051, 17.082], [1.55, 8.697, 22.181], [1.889, 5.658, 14.836], [5.05, 8.695, 22.177], [6.19, 0.021, 12.297], [-0.382, 8.439, 17.97], [8.827, 9.871, 18.437], [3.301, 2.297, 21.743], [1.421, 4.745, 18.651], [3.234, 4.095, 18.031], [8.306, 3.987, 14.455], [2.005, 7.963, 13.323], [3.303, 3.767, 20.352], [6.802, 3.766, 20.361], [3.439, 8.026, 18.388], [1.559, 6.254, 22.125], [5.697, 7.604, 17.616], [-0.2, 3.77, 20.364], [6.799, 2.293, 21.747], [8.578, 7.137, 17.62], [5.098, 4.89, 18.561], [8.549, 6.253, 22.132], [5.111, 1.32, 16.316], [0.451, 1.257, 13.914], [9.3, 1.463, 14.999], [1.137, 3.144, 14.15], [0.548, 6.957, 16.707], [1.554, 3.445, 22.173], [6.804, 1.04, 20.161], [2.581, 6.214, 12.606], [3.308, 6.295, 20.167], [-0.208, 1.044, 20.166], [7.281, 0.056, 14.535], [5.053, 4.884, 20.649], [-0.202, 9.015, 20.367], [6.803, 6.293, 20.17], [9.344, 7.086, 14.594], [3.298, 9.015, 20.36], [8.548, 3.444, 22.181], [6.755, 6.031, 18.079], [-0.189, 3.408, 18.132], [3.301, 7.546, 21.754], [7.757, 2.005, 13.844], [-0.2, 7.548, 21.76], [8.55, 4.885, 20.657], [9.598, 9.283, 16.048], [5.051, 1.001, 22.113], [6.8, 7.545, 21.757], [3.299, 1.04, 20.161], [1.371, 0.686, 15.624], [6.802, 9.012, 20.362], [5.051, 6.251, 22.126], [2.949, 9.983, 15.122], [-0.202, 2.297, 21.751], [7.213, 5.231, 16.306], [5.051, 10.129, 20.644], [-0.198, 6.296, 20.175], [8.548, 8.696, 22.185], [1.548, 10.132, 20.65], [5.047, 3.443, 22.174], [8.446, 0.373, 16.662], [9.151, 1.945, 17.579], [2.805, 8.137, 16.025], [8.686, 4.715, 18.493], [1.548, 1.005, 22.118], [8.548, 10.132, 20.65], [9.212, 5.877, 16.146], [1.553, 4.886, 20.651], [1.608, 8.838, 18.471], [8.546, 1.002, 22.124], [4.124, 2.984, 16.708], [4.7, 9.518, 18.603], [7.856, 4.784, 13.166], [3.358, 0.38, 16.908], [0.011, 4.339, 16.267], [1.03, 4.32, 15.086], [2.079, 1.288, 16.909], [4.573, 0.456, 14.672], [1.696, 2.484, 17.738], [6.676, 2.479, 15.582], [1.706, 3.32, 12.659], [7.252, 3.909, 15.582], [4.353, 6.064, 13.366], [9.525, 8.699, 14.482], [3.072, 6.067, 17.239], [8.399, 6.979, 13.315], [6.995, 6.124, 13.464], [5.914, 9.16, 17.765]]}, "run_times": ["melt and quench of 2 cells with the learned potential PET-MAD, 64 runs (160 atoms): 2,552 to 5,423 s each on 4 vCPUs (AMD EPYC, Intel Xeon).", "r²SCAN relaxation, 127 runs (160 atoms): 100 to 763 s each on 16 vCPUs (AMD EPYC, Intel Xeon).", "HSE06 single point, 4 runs (160 atoms): 381 to 795 s each on 16 vCPUs (AMD EPYC, Intel Xeon)."]}